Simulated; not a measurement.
{"formula": "Mg2Cu3In", "space_group": "P6_3/mmc", "property": "electric field gradients and quadrupole couplings", "method": {"name": "r²SCAN", "program": "dft", "known_error": "In our tests on 74 crystals, 83 quadrupole couplings of various elements lay typically 10% from the measured ones, and within 25% four times in five, though small ones can be far off."}, "notes": ["The gradients are for atoms at rest. Vzz is the tensor's principal value of largest size. A coupling is the size of eQVzz/h, for the isotope's tabulated quadrupole moment Q (Stone, IAEA, INDC(NDS)-0833, 2021).", "Spin–orbit coupling is left out, which can move the gradients at and beside In. In our tests it moved some heavy elements' by next to nothing, and Bi's in Bi₂Se₃ by over half."], "caution": "Some of these results are doubtful; see the notes after them.", "structure": {"cell": {"a": 5.172, "c": 8.28}, "sites": [["Mg", "4f", "1/3", "2/3", 0.0661], ["Cu", "6h", 0.8237, 0.6474, 0.25], ["In", "2a", 0, 0, 0]], "relaxed_in": "r²SCAN", "starting_structure": "a guess, made by putting other elements into another crystal's structure, and relaxing or resizing it with learned potentials"}, "values": {"sites": {"Mg": {"Vzz_1e21_V_per_m2": -0.26, "asymmetry": 0.0, "isotope": "25Mg", "quadrupole_coupling_size_MHz": 1.25, "highest_NQR_line_MHz": 0.375}, "Cu": {"Vzz_1e21_V_per_m2": -3.79, "asymmetry": 0.36, "Vzz_axis": "at right angles to c", "isotope": "63Cu", "quadrupole_coupling_size_MHz": 20.1, "highest_NQR_line_MHz": 10.3}, "In": {"Vzz_1e21_V_per_m2": -7.66, "asymmetry": 0.0, "isotope": "115In", "quadrupole_coupling_size_MHz": 143, "highest_NQR_line_MHz": 23.8}}}, "ground_state": {"method": "r²SCAN", "program": "dft", "energy_above_hull_meV_per_atom": 0, "magnetic_order": "none"}, "notes_on_the_results": {"notes": ["At Cu, a coarser mesh of k-points changes the gradient by 7%.", "By Löwdin's projections, Cu's d orbitals hold 9.80 electrons, and dxy + dx²−y² − (dxz + dyz)/2 − dz² is +0.02, with z along the axis of Vzz. These counts move charge from anions to cations, so they compare only between sites with like neighbours, and to about 0.03 electron. A positive imbalance makes Vzz more positive, but uneven p orbitals, which aren't counted, often outweigh it.", "At Mg and In, a coarser mesh of k-points may change the gradient by up to a quarter, or by 0.04 × 10²¹ V/m² where it is small."]}, "run_times": {"this_property": ["r²SCAN single point with electric field gradients (12 atoms, 1,152 k-points): 9 s on 16 vCPUs (AMD EPYC).", "r²SCAN single point with electric field gradients (12 atoms, 600 k-points): 21 s on 4 vCPUs (AMD EPYC).", "r²SCAN single point (12 atoms, 600 k-points): 27 s on 4 vCPUs (AMD EPYC).", "Together these used 5.6 vCPU-minutes."]}}